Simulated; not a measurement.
{"formula": "LaCo3SiB", "space_group": "P6/mmm", "property": "plasma frequency and Fermi velocity", "method": {"name": "r²SCAN", "program": "The DFT code and BoltzTraP2 26.3.1", "known_error": "In our tests on 28 metals, its plasma frequencies missed the measured ones by 13% in the median and were mostly too high, most of all in the magnets Fe and FeSn, at 1.7 and 2.6 times the measured."}, "notes": ["BoltzTraP2 interpolated the bands from 390 irreducible k-points. The sums over the Fermi surface are at 300 K, without spin–orbit coupling. The plasma frequency is Drude's, unscreened. All electrons are taken to have one mean free path λ, which isn't calculated. Correlations that make electrons heavier are left out.", "These are the figures of the magnetic order that is given, and can change much with that order.", "The remaining notes are on the crystal's structure and ground state.", "r²SCAN puts the magnetic metals Cr, Fe and Co too low in energy beside many of their compounds, so one that has been made can seem unstable, most of all where that element is among its competing phases."], "caution": "The crystal's structure or ground state is in some doubt; see the notes after the results.", "values": {"plasma_frequency_eV": 2.21, "rms_fermi_velocity_1e5_m_per_s": 2.69, "resistivity_times_mean_free_path_1e-16_ohm_m2": 30.8, "lowest_plasma_frequency_eV": 2.09, "highest_plasma_frequency_eV": 2.26, "resistivity_times_mean_free_path_along_best_axis_1e-16_ohm_m2": 29.5, "resistivity_times_mean_free_path_along_worst_axis_1e-16_ohm_m2": 31.4}, "structure": {"cell": {"a": 5.25, "c": 6.378}, "sites": [["La", "1a", 0, 0, 0], ["La", "1b", 0, 0, 0.5], ["Co", "6i", 0.5, 0, 0.2837], ["Si", "2c", "1/3", "2/3", 0], ["B", "2d", "1/3", "2/3", 0.5]], "relaxed_in": "r²SCAN", "starting_structure": "a calculated one, made by putting other elements into a structure from the Materials Project or the Crystallography Open Database and relaxing it with the learned potential PET-OMat"}, "ground_state": {"method": "r²SCAN", "program": "dft", "energy_above_hull_meV_per_atom": 55, "magnetic_order": "antiferromagnetic"}, "notes_on_the_results": {"notes": ["The plasma frequency is 2.26 eV in the ab plane and 2.09 along c, with a root mean square of 2.21. On their own k-mesh, these sums have 0.33 states per eV and atom at the Fermi level.", "The resistivity times λ is 31.4 × 10⁻¹⁶ Ω m² in the ab plane and 29.5 along c, with a harmonic mean of 30.8.", "The remaining notes are on the crystal's structure and ground state.", "DFT often gives a metal weak moments that the real one lacks, so this one's may not be real."]}, "run_times": {"this_property": ["r²SCAN single point with band energies, 11 runs (24 atoms, 400 k-points, spin-polarised): from 31 s (bands at 36 k-points) to 79 s (bands at 160 k-points) on 16 vCPUs (AMD EPYC), summing to 11 min.", "BoltzTraP2, band interpolation and Boltzmann transport, 4 runs (24 atoms, 24 bands): from 7 s (36 irreducible k-points) to 9 s (180 irreducible k-points) on 4 vCPUs (AMD EPYC), summing to 30 s.", "Together these used 3.0 vCPU-hours."]}}